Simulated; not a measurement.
{"formula": "TlAs4O6Br", "space_group": "P6/mmm", "property": "effective masses", "method": {"name": "r²SCAN+rVV10 without spin–orbit coupling or phonons, as the bare bands' conductivity masses, averaged over each edge's carriers at 300 K", "program": "The DFT code and BoltzTraP2 26.3.1", "known_error": "In our tests against HSE06 with spin–orbit coupling, r²SCAN's mean masses were 8% off for the electrons of 12 semiconductors and 13% off for the holes of nine, which were mostly too light."}, "notes": ["A carrier's mass is the harmonic mean over directions.", "The distance to the next band is the least at one k-point, among the states within 0.1 eV of the edge.", "The remaining notes are on the crystal's structure and ground state.", "The gap in r²SCAN+rVV10 is typically 20 to 30% too narrow, by our tests."], "values": {"electron_mass_mₑ": 0.96, "electron_masses_by_direction_mₑ": {"in the ab plane": 0.73, "along c": 2.7}, "electron_density_of_states_mass_mₑ": 2.6, "effective_density_of_conduction_states_at_300_K_per_cm3": 1.1e+20, "conduction_bottom_at": "K", "distance_to_the_next_conduction_band_eV": 0.01, "hole_mass_mₑ": 1.1, "hole_masses_by_direction_mₑ": {"in the ab plane": 0.84, "along c": 3.3}, "hole_density_of_states_mass_mₑ": 2.6, "effective_density_of_valence_states_at_300_K_per_cm3": 1.1e+20, "valence_top_at": "L", "distance_to_the_next_valence_band_eV": 0.54}, "structure": {"cell": {"a": 5.266, "c": 8.946}, "sites": [["Tl", "1a", 0, 0, 0], ["As", "4h", "1/3", "2/3", 0.2944], ["O", "6i", 0.5, 0, 0.1857], ["Br", "1b", 0, 0, 0.5]], "relaxed_in": "r²SCAN+rVV10", "starting_structure": "a calculated one, made by putting other elements into a structure from the Materials Project or the Crystallography Open Database and relaxing it with the learned potential PET-OMat"}, "ground_state": {"method": "r²SCAN+rVV10", "program": "dft", "energy_above_hull_meV_per_atom": 0, "magnetic_order": "none"}, "run_times": {"this_property": ["r²SCAN+rVV10 single point with band energies (12 atoms, 75 k-points, bands at 30 k-points): 15 s on 4 vCPUs (Intel Xeon).", "r²SCAN+rVV10 single point with band energies, 4 runs (12 atoms, 75 k-points): from 5 s (bands at 182 k-points) to 9 s (bands at 320 k-points) on 16 vCPUs (AMD EPYC), summing to 26 s.", "BoltzTraP2, band interpolation and Boltzmann transport (12 atoms, 5 bands, 416 irreducible k-points): 4 s on 4 vCPUs (Intel Xeon).", "Together these used 8.2 vCPU-minutes."]}}